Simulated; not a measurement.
{"formula": "Rb2Mn(SO4)2·6H2O", "space_group": "P2_1/c", "property": "a calculation that gave no result", "of": {"calculation": "magnetocrystalline anisotropy", "settings": {"functional": "r2SCAN", "self-consistent": false}}, "method": {"name": "magnetocrystalline anisotropy, for the crystal as relaxed in r²SCAN+U (U = 1.7 eV on Mn)", "program": "dft"}, "notes": ["The remaining notes are on the crystal's structure and ground state.", "In our tests on oxides of divalent Mn or Ni, the gap in r²SCAN with a U was mostly too narrow, by up to 1.8 eV.", "r²SCAN+U can choose the wrong magnetic order, or give one to a crystal that really has none."], "caution": "The crystal's structure or ground state is in some doubt; see the notes after the results.", "structure": {"cell": {"a": 6.265, "b": 12.537, "c": 9.226, "beta": 105.67}, "sites": [["Rb", "4e", 0.3472, 0.1507, 0.6337], ["Mn", "2a", 0, 0, 0], ["H", "4e", 0.0168, 0.6913, 0.6542], ["H", "4e", 0.0781, 0.6024, 0.7788], ["H", "4e", 0.0921, 0.1285, 0.2515], ["H", "4e", 0.3227, 0.0961, 0.2233], ["H", "4e", 0.3316, 0.6478, 0.5242], ["H", "4e", 0.349, 0.5649, 0.4015], ["S", "4e", 0.272, 0.6363, 0.0948], ["O", "4e", 0.0172, 0.1177, 0.823], ["O", "4e", 0.0594, 0.6745, 0.1192], ["O", "4e", 0.1683, 0.1157, 0.1735], ["O", "4e", 0.2298, 0.572, 0.9559], ["O", "4e", 0.3086, 0.572, 0.4966], ["O", "4e", 0.3918, 0.5689, 0.224], ["O", "4e", 0.4148, 0.7291, 0.0852]], "relaxed_in": "r²SCAN+U (U = 1.7 eV on Mn)", "starting_structure": "a measured one from the Crystallography Open Database"}, "ground_state": {"method": "r²SCAN+U", "program": "dft", "energy_above_hull_meV_per_atom": 0, "magnetic_order": "ferromagnetic", "kind_of_order_is_decided_in_this_method": false}, "notes_on_the_results": {"notes": ["The anisotropy is not settled, since second variation comes out unstable, and self-consistent runs alone aren't made for an order of so low a symmetry. The finest k-mesh has 12 points, with a smearing of 0.05 eV. An unstable response may be the method's fault, or the calculated collinear order may be no minimum.", "The remaining notes are on the crystal's structure and ground state.", "The magnetic order is undecided, since the lowest states are too close to rank with confidence.", "The gap depends on the order: in r²SCAN+U and on the same k-points, another state, with opposed spins and no net moment, has a gap that is 0.07 eV wider."]}, "run_times": {"this_calculation": ["r²SCAN single point with force-theorem magnetic anisotropy, stopped by an error, 3 runs (62 atoms, 12 k-points, spin-polarised): 1.8 to 2.2 min each on 16 vCPUs (AMD EPYC), summing to 5.9 min.", "r²SCAN single point (62 atoms, 12 k-points, spin-polarised): 28 s on 16 vCPUs (AMD EPYC).", "pymatgen, Ewald sums of magnetic dipoles: 2 s on 4 vCPUs (AMD EPYC).", "Together these used 1.7 vCPU-hours."]}}